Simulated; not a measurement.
{"formula": "U3O8", "space_group": "Ama2", "property": "magnetic ground state among collinear orders", "method": {"name": "r²SCAN+U (U = 1 eV on uranium)", "program": "dft", "known_error": "On oxides and halides of Ce and uranium we have tested it on only two measured magnets, which are too few to give its error."}, "notes": ["The moments are spins alone, and a site's is that within a sphere whose radius is about 0.4 of its atom's shortest bond.", "A label such as U1 counts that element's sites, in the structure's order.", "The values with spin–orbit coupling rest on a further run, with no atom moved and the spins started along c. All the others leave it out.", "The moments on uranium are the spins alone, without the orbital moment, which opposes the spin and is usually as large or larger. The real moments on uranium, and their order, may be quite different, or they may vanish.", "In our tests on UO₂, CeO₂ and CeF₃, the gap in r²SCAN+U was about 1 to 3 eV too narrow (against the measured gaps in Chen and Kaltsoyannis, J. Phys. Chem. C 126, 11426, 2022; Lukens et al., Chemical Science, 2023; and Itoh et al., Journal of Luminescence, 2009).", "With spin–orbit coupling a gap in r²SCAN+U is usually too narrow, so it needn't be nearer the real one than the gap without.", "With a U, an order of the f orbitals can distort a crystal far more than it really does."], "caution": "Some of these results are doubtful; see the notes after them.", "structure": {"cell": {"a": 8.316, "b": 12.002, "c": 6.736}, "sites": [["U", "4b", 0.25, 0.0002, 0], ["U", "4b", 0.25, 0.1719, 0.4707], ["U", "4b", 0.25, 0.3251, 0.9667], ["O", "4a", 0, 0, 0.0057], ["O", "4b", 0.25, 0.0018, 0.3836], ["O", "4b", 0.25, 0.1304, 0.7692], ["O", "4b", 0.25, 0.1712, 0.1525], ["O", "4b", 0.25, 0.3307, 0.6389], ["O", "4b", 0.25, 0.3808, 0.2602], ["O", "8c", 0.016, 0.3219, 0.9625]], "relaxed_in": "r²SCAN+U (U = 1 eV on uranium)", "starting_structure": "a calculated one from the Materials Project"}, "values": {"magnetic_order": "ferrimagnetic", "kind_of_order_is_decided_in_this_method": false, "net_moment_μB_per_formula_unit": 0.0, "site_moments_μB": {"U1": 0.87, "U2": -0.88, "O1": -0.05}, "with_spin_orbit": {"sizes_of_spin_moments_μB": {"U": {"from": 0.01, "to": 0.82}}}, "without_it_on_the_same_k_points": {"sizes_of_spin_moments_μB": {"U": {"from": 0.01, "to": 0.88}}}, "list_of_orders": [{"order": "spins opposed in none of the U–U pairs at 3.83 Å and half at 4.15 Å", "energy_meV_per_magnetic_atom": -7.3}, {"order": "spins opposed in all of the U–U pairs at 3.83 Å and all at 4.15 Å", "energy_meV_per_magnetic_atom": -6.3}, {"order": "spins opposed in half of the U–U pairs at 3.83 Å and 2/3 at 4.15 Å", "energy_meV_per_magnetic_atom": -6.1}, {"order": "parallel spins", "energy_meV_per_magnetic_atom": 0}]}, "ground_state": {"method": "r²SCAN+U", "program": "dft", "energy_above_hull_meV_per_atom": 0}, "notes_on_the_results": {"notes": ["As its structure relaxed, its spins took another pattern, or gathered on other atoms, than in any order that was first compared. In most such crystals with a gap, another of our runs found a state with parallel spins that lay nearly as low, or lower. So its lead over parallel spins may not measure their coupling, and the kind of order isn't decided.", "By their coarse meshes of k-points, the list's energies can be several meV off.", "The crystal's relaxation began in space group P-62m with 11 atoms in the primitive cell, and didn't keep that symmetry.", "Its opposed U moments are equal, as in an antiferromagnet, and it counts as ferrimagnetic only because no symmetry relates their sites. Spins are opposed in all of the U1–U2 pairs at 3.78 Å and in all at 3.95 Å. The pairs that O bridges at over 140° are U–O–U at 4.12 Å (149°), all opposed; and U–O–U at 4.16 Å (178°), all parallel.", "This is the lowest state found from ten collinear starts. The list's distances and energies, per magnetic atom, are from rougher runs with fewer k-points, on the structure relaxed from parallel spins. The order that ends lowest has all at 3.83 Å and half at 4.15 Å opposed. With the two compared states relaxed and with the full k-points, this state lies 40 meV per magnetic atom below parallel spins. The list leaves out further states, from +1.2 up. The atoms that count as magnetic here are 2/3 of the U.", "This order ends lower than any in the list, after a relaxation that strains the crystal by up to 1.7% and shifts atoms by up to 0.14 Å.", "A start with parallel spins that is relaxed from this order's structure ends 2.9 meV per magnetic atom above it. So the larger difference holds a change of structure, and isn't only a coupling of the spins.", "The electrons with a U may settle in several states, and this is the lowest that a search found in this cell. The orbitals with a U have less symmetry than the starting structure, and the atoms were free to follow."]}}